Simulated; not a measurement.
{"formula": "LaSc6Zr2", "space_group": "P-6m2", "property": "plasma frequency and Fermi velocity", "method": {"name": "r²SCAN", "program": "The DFT code and BoltzTraP2 26.3.1", "known_error": "In our tests on 28 metals, its plasma frequencies missed the measured ones by 13% in the median and were mostly too high, most of all in the magnets Fe and FeSn, at 1.7 and 2.6 times the measured."}, "notes": ["BoltzTraP2 interpolated the bands from 3282 irreducible k-points. The sums over the Fermi surface are at 300 K, without spin–orbit coupling. The plasma frequency is Drude's, unscreened. All electrons are taken to have one mean free path λ, which isn't calculated. Correlations that make electrons heavier are left out.", "These are the figures of the magnetic order that is given, and can change much with that order.", "The remaining notes are on the crystal's structure and ground state.", "r²SCAN can give a metal moments that are too large, or that the real one lacks, and can choose the wrong order."], "caution": "The crystal's structure or ground state is in some doubt; see the notes after the results.", "structure": {"cell": {"a": 3.311, "c": 24.565}, "sites": [["La", "1a", 0, 0, 0], ["Sc", "2g", 0, 0, 0.2317], ["Sc", "2g", 0, 0, 0.4377], ["Sc", "2h", "1/3", "2/3", 0.125], ["Zr", "2h", "1/3", "2/3", 0.336]], "relaxed_in": "r²SCAN", "starting_structure": "a calculated one from the Alexandria database"}, "values": {"plasma_frequency_eV": 2.72, "rms_fermi_velocity_1e5_m_per_s": 2.56, "resistivity_times_mean_free_path_1e-16_ohm_m2": 18.5, "lowest_plasma_frequency_eV": 0.96, "highest_plasma_frequency_eV": 3.26, "resistivity_times_mean_free_path_along_best_axis_1e-16_ohm_m2": 13.1, "resistivity_times_mean_free_path_along_worst_axis_1e-16_ohm_m2": 112, "spin_polarisation_of_current_percent": 4}, "ground_state": {"method": "r²SCAN", "program": "dft", "energy_above_hull_meV_per_atom": 87, "magnetic_order": "ferromagnetic", "kind_of_order_is_decided_in_this_method": false}, "notes_on_the_results": {"notes": ["The plasma frequency is 3.26 eV in the ab plane and 0.96 along c, with a root mean square of 2.72.", "The resistivity times λ is 13.1 × 10⁻¹⁶ Ω m² in the ab plane and 112 along c, with a harmonic mean of 18.5.", "The mean plasma frequency is 1.96 eV for the majority spin and 1.88 eV for the minority spin, which add in squares. In these sums the two spins have 0.48 and 0.63 states per eV and atom, with root-mean-square velocities of 2.82 and 2.35 × 10⁵ m/s. With one relaxation time, the current's spin polarisation is 4%, in favour of the majority spin.", "The remaining notes are on the crystal's structure and ground state.", "The magnetic order is undecided, since the lowest states are too close to rank with confidence."]}, "run_times": {"this_property": ["r²SCAN single point with band energies, 15 runs (9 atoms, 450 k-points, spin-polarised): from 18 s (bands at 48 k-points) to 2.9 min (bands at 821 k-points) on 16 vCPUs, summing to 22 min.", "BoltzTraP2, band interpolation and Boltzmann transport, 5 runs (9 atoms, 23 bands): from 7 s (48 irreducible k-points) to 26 s (1,400 irreducible k-points) on 4 vCPUs (Intel Xeon), summing to 57 s.", "BoltzTraP2, band interpolation and Boltzmann transport (9 atoms, 23 bands, 3,282 irreducible k-points): 98 s on 32 vCPUs (AMD EPYC).", "Together these used 6.8 vCPU-hours."]}}